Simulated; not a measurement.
{"molecule": "SbBr3", "what": "The cross section and rate for the ionisation of antimony tribromide by electrons, with its polarisability, in the gas", "formula": "Br3Sb", "about": "Each species is calculated as one molecule in vacuum, in its lowest form found. Molecules are chosen to fill series, and some have never been made.", "series": ["The ions of MBr3, in the gas", "The ions of SbBr2X, in the gas", "The ions of SbX3, in the gas", "The ions of SbH₃₋ₙBrₙ, in the gas", "The ions of SbF₃₋ₙBrₙ, in the gas", "The ions of SbCl₃₋ₙBrₙ, in the gas", "The ions of SbBrₙ, in the gas", "The ions of SbBr₃₋ₙ(NH2)ₙ, in the gas"], "method": {"structure": "The lowest form found of the neutral, a singlet, from starts that the learned potential OrbMol-v2 proposed. It was relaxed in ωB97X-D3(BJ), in PySCF.", "cross_section": "The binary-encounter-Bethe (BEB) model of Kim and Rudd (Phys. Rev. A 50, 3954), a formula with no fitted constant, on the binding and kinetic energies of Hartree–Fock orbitals from PySCF 2.15.1. Those are in def2-TZVP. The level with the largest share (92%) of the orbital that ωB97X-D3(BJ)'s ion lacks is moved to ωB97M-V's vertical ionisation energy, as is any that lies above that, and the others keep Hartree–Fock's energies, which are often too deep. The rates depend strongly on those levels, so they're rougher than the peak. It's the total over all the ions that a collision gives, but leaves out excitation followed by autoionisation. Orbitals of like energies are listed together. Atoms beyond Ne have that basis uncontracted, and SBKJC core potentials, after Huo and Kim (Chem. Phys. Lett. 319, 576). Ionisation from those cores is left out.", "on_G₀W₀'s_levels": "The same sum, on ωB97X-D3(BJ)'s orbitals in that basis, with their binding energies from PySCF's G₀W₀ (density-fitted, by analytic continuation), and with no level moved. Each estimates a band of the photoelectron spectrum, without spin–orbit coupling, though beyond about 20 eV a real band often breaks up into satellites. Levels that DFT puts deeper than 40 eV only keep DFT's energies, and are marked so. A level's make-up is Löwdin's, in the free atoms' orbitals.", "dipole_and_polarisability": "ωB97M-V without its VV10 term, in PySCF, with all electrons in x2c-TZVPPall and diffuse functions. The polarisability is the electronic part alone, from the dipole in small static fields."}, "checks_against_measurements": ["On 13 measured peak cross sections of main-group molecules (etchants, CO2 and halides of Si, Ga, Ge and Sn), BEB on Hartree–Fock's levels is off by a mean of 1.54 Å² (20.6%), and it misses the limits that were set beforehand (20% in values, 50% in their differences, and 85% of those with the right sign). Its mean signed error is -9.8%, and its largest is 3.71 Å². Its differences between related molecules are 38% off, and 10 of the 11 that are clearly not zero have the right sign. On those 13, BEB on G₀W₀'s levels is off by 22.7%, and misses the limits too. On 7 more (alcohols, oxides of nitrogen and C2H2), which are too few to judge, the two are off by 12.5% and 20.6%, or 16.1% and 19.5% with a rough value for SiMe4.", "The rates, and the cross sections away from the peak, aren't checked.", "On 240 measured photoelectron bands up to 20 eV, of 50 small closed-shell molecules with no metal (matched in order), G₀W₀ is off by a mean of 0.24 eV (1.6%) and at most 1.0 eV, which passes the limit of 3% that was set beforehand. On 58 measured first bands of closed shells, many with heavy atoms, G₀W₀ is off by a mean of 0.15 eV (1.3%) and at most 0.5 eV, which passes the limit of 3% that was set beforehand. Radicals' aren't checked.", "On 16 measured polarisabilities (of hydrides, halides, three metallocenes and OsO4), ωB97M-V is off by a mean of 0.31 Å³ (3.6%), which passes the limit of 6% that was set beforehand, as do its trends. It had no case like this one, so this counts as unchecked."], "vertical_ionisation_energy_eV": {"ωB97M-V": 9.94, "PBE0-D3(BJ)": 9.78, "r²SCAN-D4": 9.69, "B2GP-PLYP-D3(BJ)": 9.86, "CCSD(T)": 9.91}, "Hartree–Fock_orbitals_[binding_eV,kinetic_eV,electrons]": [[10.3, 16.8, 2, "moved to the ionisation energy"], [11.4, 19.0, 6], [12.2, 17.1, 4], [13.2, 14.1, 2], [13.9, 15.8, 4], [19.7, 11.6, 2], [28.1, 13.3, 4], [29.1, 11.1, 2]], "BEB_cross_section_Å²": {"10 eV": 0.0102, "12 eV": 0.624, "15 eV": 3.26, "20 eV": 7.46, "30 eV": 12.3, "50 eV": 15.5, "70 eV": 15.6, "100 eV": 14.5, "200 eV": 10.7, "500 eV": 5.94, "1000 eV": 3.51}, "its_peak": {"eV": 60, "Å²": 15.7}, "BEB_rate_coefficient_for_Maxwellian_electrons_m³_per_s": {"kT = 2 eV": {"value": 4.6e-16, "with_the_methods'_highest_and_lowest_ionisation_energies": [4.6e-16, 4.9e-16]}, "kT = 3 eV": {"value": 4e-15, "with_the_methods'_highest_and_lowest_ionisation_energies": [4e-15, 4.1e-15]}, "kT = 5 eV": {"value": 2.6e-14, "with_the_methods'_highest_and_lowest_ionisation_energies": [2.6e-14, 2.6e-14]}, "kT = 10 eV": {"value": 1.3e-13, "with_the_methods'_highest_and_lowest_ionisation_energies": [1.3e-13, 1.3e-13]}}, "on_G₀W₀'s_levels": {"G₀W₀_levels_[binding_eV,kinetic_eV,electrons,make-up]": [[10.0, 17.5, 2, "65% Br 4p"], [10.7, 19.1, 6, "99% Br 4p"], [11.4, 17.2, 4, "99% Br 4p"], [12.4, 13.9, 2, "67% Br 4p, 26% Sb 5p"], [13.2, 15.7, 4, "72% Br 4p, 22% Sb 5p"], [18.1, 11.9, 2, "53% Sb 5s, 28% Br 4p"], [24.1, 13.6, 4, "92% Br 4s"], [25.0, 11.0, 2, "76% Br 4s"]], "BEB_cross_section_Å²": {"12 eV": 1.08, "15 eV": 4.29, "20 eV": 8.87, "30 eV": 14.2, "50 eV": 17.4, "70 eV": 17.3, "100 eV": 15.9, "200 eV": 11.7, "500 eV": 6.43, "1000 eV": 3.79}, "its_peak": {"eV": 58, "Å²": 17.5}, "BEB_rate_coefficient_for_Maxwellian_electrons_m³_per_s": {"kT = 2 eV": 6.3e-16, "kT = 3 eV": 5.1e-15, "kT = 5 eV": 3.1e-14, "kT = 10 eV": 1.5e-13}, "agreement": "Its first level, at 10.02 eV, is within 1% of ωB97M-V's vertical ionisation energy without its spin–orbit shift. Its peak is 11% above that on Hartree–Fock's levels, and its rate at kT = 3 eV is 28% above theirs."}, "in_ωB97M-V": {"dipole_moment_D": 2.11, "mean_polarisability_Å³": 16.1}, "atoms_in_ωB97X-D3(BJ)_Å": "Sb 0.000 0.000 0.000; Br 2.040 -1.194 -0.713; Br 1.036 2.197 0.445; Br -0.046 -0.801 2.335", "run_times": ["ωB97X-D3(BJ) relaxations of a neutral species, with its vibrations, and its single points in four functionals and with spin–orbit coupling, and its ions at that structure, its Hartree–Fock orbitals and its dipole in small fields, in PySCF (4 atoms): 612 s on 8 vCPUs (AMD EPYC).", "ωB97X-D3(BJ) single points of a neutral and its cation, with the neutral's Hartree–Fock orbitals and G0W0 levels, in PySCF (4 atoms): 110 s on 4 vCPUs (AMD EPYC)."]}